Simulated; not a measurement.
{"series": "Permittivity and gap: perovskite SrHfO₃ with 1 M for Hf and 1 interstitial H in 8 formula units, in the lowest arrangement found, stress-free", "what_changes": "M", "about": "These values are gathered from the members' own records, and the series may have further members that aren't given here. A pair of members is compared in the methods that have both. The methods disagree on it if two put it in opposite orders, each by more than any stated margin, and it's otherwise too close to tell if one is within that margin. Signs are counted likewise. A percentage is null where the mean size is within the margin. Agreement between methods doesn't show that they're right.", "quantities": [{"quantity": "1000 over the mean static permittivity", "methods_and_checks": ["DFT in VASP at 0 K, in small ordered cells, from structures that the learned potential PET-MAD proposed. Each functional has its own relaxations. A ferroelectric cell's permittivity is that of one frozen domain. So a dopant or strain that makes it more polar can lower it here, and yet raise it at room temperature, by bringing the Curie point nearer. No such permittivity has a check against measurements. Of the checks against measurements that bear on such cells, r²SCAN+rVV10 passed 2 and missed 1, as the members' records say. It missed the check of changes with doping and alloying. A doped cell is one arrangement in one shape of cell, either of which can decide the sign of a change."], "members": [{"member": "Al", "note": "By formal charges, its ions' shifts give a polarisation in µC/cm² of 2.2 in r²SCAN+rVV10, 2.6 in PBEsol and 2.8 in the LDA. Its own record lists a doubt.", "r²SCAN+rVV10": 35.8, "PBEsol": 31.0, "LDA": 31.8}, {"member": "Ga", "note": "By formal charges, its ions' shifts give a polarisation in µC/cm² of 1.2 in r²SCAN+rVV10, 1.6 in PBEsol and 1.8 in the LDA.", "r²SCAN+rVV10": 37.6, "PBEsol": 34.7, "LDA": 37.2}, {"member": "In", "note": "By formal charges, its ions' shifts give a polarisation in µC/cm² of 1.9 in r²SCAN+rVV10, 2.1 in PBEsol and 2.3 in the LDA.", "r²SCAN+rVV10": 39.6, "PBEsol": 36.4, "LDA": 39.2}, {"member": "Sc", "note": "By formal charges, its ions' shifts give a polarisation in µC/cm² of 1.8 in r²SCAN+rVV10, 2.2 in PBEsol and 2.5 in the LDA.", "r²SCAN+rVV10": 38.2, "PBEsol": 35.2, "LDA": 37.8}, {"member": "Y", "note": "By formal charges, its ions' shifts give a polarisation in µC/cm² of 1.7 in r²SCAN+rVV10, 1.9 in PBEsol and 2.2 in the LDA. Its own record lists a doubt.", "r²SCAN+rVV10": 34.4, "PBEsol": 31.8, "LDA": 35.5}], "agreement": {"margin": 0.5, "all methods": {"on_each_member's_sign": {"agree": 5, "disagree": 0}, "on_each_pair's_order": {"agree": 8, "disagree": 1, "too_close_to_tell": 1}}, "PBEsol against r²SCAN+rVV10": {"on_each_member's_sign": {"agree": 5, "disagree": 0}, "on_each_pair's_order": {"agree": 8, "disagree": 1, "too_close_to_tell": 1}, "mean_difference": -3.3, "mean_absolute_difference_as_percent_of_the_mean_size": 8.9, "mean_absolute_difference_in_changes_between_members_as_percent_of_their_mean_size": 36.7}, "LDA against r²SCAN+rVV10": {"on_each_member's_sign": {"agree": 5, "disagree": 0}, "on_each_pair's_order": {"agree": 9, "disagree": 1}, "mean_difference": -0.82, "mean_absolute_difference_as_percent_of_the_mean_size": 3.4, "mean_absolute_difference_in_changes_between_members_as_percent_of_their_mean_size": 79.7}}}, {"quantity": "the permittivity between fields of ±1 MV/cm along the most polarisable axis", "methods_and_checks": ["DFT in VASP at 0 K, in small ordered cells, from structures that the learned potential PET-MAD proposed. Each functional has its own relaxations. For such cells it has no check against measurements. A doped cell is one arrangement in one shape of cell, either of which can decide the sign of a change."], "members": [{"member": "Al", "note": "Its own record lists a doubt.", "r²SCAN+rVV10": 29.2, "PBEsol": 33.9, "LDA": 33.2}, {"member": "Ga", "r²SCAN+rVV10": 28.8, "PBEsol": 31.7, "LDA": 29.6}, {"member": "In", "r²SCAN+rVV10": 28.3, "PBEsol": 31.9, "LDA": 29.5}, {"member": "Sc", "r²SCAN+rVV10": 28.1, "PBEsol": 31.2, "LDA": 28.9}, {"member": "Y", "note": "Its own record lists a doubt.", "r²SCAN+rVV10": 31.0, "PBEsol": 33.4, "LDA": 29.4}], "agreement": {"margin": 0.9, "all methods": {"on_each_member's_sign": {"agree": 5, "disagree": 0}, "on_each_pair's_order": {"agree": 1, "disagree": 1, "too_close_to_tell": 8}}, "PBEsol against r²SCAN+rVV10": {"on_each_member's_sign": {"agree": 5, "disagree": 0}, "on_each_pair's_order": {"agree": 4, "disagree": 0, "too_close_to_tell": 6}, "mean_difference": 3.34, "mean_absolute_difference_as_percent_of_the_mean_size": 11.5, "mean_absolute_difference_in_changes_between_members_as_percent_of_their_mean_size": 79.1}, "LDA against r²SCAN+rVV10": {"on_each_member's_sign": {"agree": 5, "disagree": 0}, "on_each_pair's_order": {"agree": 1, "disagree": 1, "too_close_to_tell": 8}, "mean_difference": 1.04, "mean_absolute_difference_as_percent_of_the_mean_size": 5.8, "mean_absolute_difference_in_changes_between_members_as_percent_of_their_mean_size": 173.1}}}, {"quantity": "the gap, in eV", "methods_and_checks": ["DFT in VASP at 0 K, in small ordered cells, from structures that the learned potential PET-MAD proposed. Each functional has its own relaxations, but for the hybrids and any G₀W₀, which are on the r²SCAN+rVV10 structures. Of the checks against measurements that bear on such cells, HSE06 passed 1 and missed none, as the members' records say. A doped cell is one arrangement in one shape of cell, either of which can decide the sign of a change."], "members": [{"member": "Al", "note": "Its own record lists a doubt.", "r²SCAN+rVV10": 4.65, "PBEsol": 4.11, "LDA": 4.11, "HSE06": 5.73, "dielectric-dependent hybrid": 6.3}, {"member": "Ga", "r²SCAN+rVV10": 4.72, "PBEsol": 4.19, "LDA": 4.21, "HSE06": 5.82, "dielectric-dependent hybrid": 6.37}, {"member": "In", "r²SCAN+rVV10": 4.54, "PBEsol": 4.01, "LDA": 3.96, "HSE06": 5.59, "dielectric-dependent hybrid": 6.15}, {"member": "Sc", "r²SCAN+rVV10": 4.7, "PBEsol": 4.13, "LDA": 4.09, "HSE06": 5.82, "dielectric-dependent hybrid": 6.35}, {"member": "Y", "note": "Its own record lists a doubt.", "r²SCAN+rVV10": 4.51, "PBEsol": 3.93, "LDA": 3.88, "HSE06": 5.63, "dielectric-dependent hybrid": 6.19}], "agreement": {"margin": 0.02, "all methods": {"on_each_member's_sign": {"agree": 5, "disagree": 0}, "on_each_pair's_order": {"agree": 7, "disagree": 1, "too_close_to_tell": 2}}, "PBEsol against r²SCAN+rVV10": {"on_each_member's_sign": {"agree": 5, "disagree": 0}, "on_each_pair's_order": {"agree": 8, "disagree": 0, "too_close_to_tell": 2}, "mean_difference": -0.55, "mean_absolute_difference_as_percent_of_the_mean_size": 11.9, "mean_absolute_difference_in_changes_between_members_as_percent_of_their_mean_size": 24.1}, "LDA against r²SCAN+rVV10": {"on_each_member's_sign": {"agree": 5, "disagree": 0}, "on_each_pair's_order": {"agree": 8, "disagree": 0, "too_close_to_tell": 2}, "mean_difference": -0.574, "mean_absolute_difference_as_percent_of_the_mean_size": 12.4, "mean_absolute_difference_in_changes_between_members_as_percent_of_their_mean_size": 53.4}, "HSE06 against r²SCAN+rVV10": {"on_each_member's_sign": {"agree": 5, "disagree": 0}, "on_each_pair's_order": {"agree": 8, "disagree": 1, "too_close_to_tell": 1}, "mean_difference": 1.09, "mean_absolute_difference_as_percent_of_the_mean_size": 23.7, "mean_absolute_difference_in_changes_between_members_as_percent_of_their_mean_size": 31.0}, "dielectric-dependent hybrid against r²SCAN+rVV10": {"on_each_member's_sign": {"agree": 5, "disagree": 0}, "on_each_pair's_order": {"agree": 8, "disagree": 1, "too_close_to_tell": 1}, "mean_difference": 1.65, "mean_absolute_difference_as_percent_of_the_mean_size": 35.6, "mean_absolute_difference_in_changes_between_members_as_percent_of_their_mean_size": 24.1}}}]}